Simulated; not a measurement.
{"title": "Be dissolved in TaSi₂", "series": ["Be in silicides, between the sites", "Be in silicides, on a metal's site", "Be in silicides, on a non-metal's site", "Guests in TaSi₂, between the sites", "Guests in TaSi₂, on the Si site", "Guests in TaSi₂, on the Ta site"], "method": "Plane-wave PAW DFT in our DFT code, in a neutral periodic cell of the ideal crystal, of fixed size, at 0 K, with no zero-point energy or spin–orbit coupling. The learned potential PET-OMat-S 1.0 proposed starting structures, and gives none of the values. r²SCAN relaxed them with quicker settings: a 2×2×2 k-mesh, a smearing of 0.2 eV, coarser grids, larger cores for a host's late metals, and plane waves that fade out around 390 eV. r²SCAN's energies are single points at those structures, on a 5×5×5 mesh (interpolated from a coarser one) with that cutoff at 390 eV and a search for lower electronic and magnetic states, and are extrapolated from a smearing of 0.1 eV to none. PBEsol, RPBE and optB86b-vdW gave single points on the coarse mesh, with spin only where r²SCAN has moments and with those structures stretched to each one's own lattice, and take r²SCAN's correction for the mesh. Tantalum has 13 valence electrons.", "definitions": "A solution energy is that of putting one guest atom in the crystal, and is positive where that costs energy. The guest comes from hexagonal close-packed Be. A removed host atom goes to a reservoir at either of two limits. Each is where the host meets that pure element (body-centred cubic Ta; diamond-cubic Si) or, if that comes first, where the other element's vacancies cost nothing. Each method has its own limits, which are named as in r²SCAN. These are outer bounds, which ignore antisites, the host's other compounds and any that the guest would form. A relaxation volume is by how much the defect would swell the crystal at a fixed shape (which the bulk modulus also assumes), from the cell's pressure. The strain energy is roughly what that swelling would take off the solution energy, and hasn't been taken off. A route's highest saddle includes the making of any vacancy, and so is its activation energy in equilibrium, along its easiest direction. Routes and sites that aren't listed aren't compared, and may be lower.", "known_errors": "These solution energies haven't been checked against measurements. Interstitials' barriers in compounds haven't been checked against measurements. In compounds, activation energies were on average 51% off the measured ones, and 9 of 10 were too high. That misses our mark for the values. In tests, a final mesh 1.6 times as dense moved 9 solution energies by 0.03 eV on average (0.9% of their size, and 0.06 eV at most). Cells of twice the size moved 15 solution energies by 0.05 eV on average (1.4% of their size, and 0.19 eV at most). VASP in our DFT code's place moved 9 solution energies by 0.01 eV on average (0.3% of their size, and 0.03 eV at most).", "host": {"name": "TaSi₂", "structure": "CrSi₂ type", "space_group": "P6_222 (180)", "r²SCAN lattice constants, Å": [4.777, 4.777, 6.556], "r²SCAN bulk modulus, GPa": 196, "supercell": "162 sites, at least 13.11 Å from their images", "formation energy, eV per atom": {"r²SCAN": -0.46, "PBEsol": -0.58, "RPBE": -0.44, "optB86b-vdW": -0.45}, "r²SCAN mean Bader charges, e": {"Ta": 0.94, "Si": -0.47}, "r²SCAN chemical potentials, in eV from the pure elements'": {"Ta-rich": {"Ta": 0.0, "Si": -0.69}, "Si-rich": {"Ta": -1.38, "Si": 0.0}}}, "sites": {"on the Ta site": {"solution energy, eV": {"against pure Ta": {"r²SCAN": 3.67, "PBEsol": 3.44, "RPBE": 3.28, "optB86b-vdW": 3.33}, "Ta-rich": {"r²SCAN": 3.67, "PBEsol": 3.44, "RPBE": 3.28, "optB86b-vdW": 3.33}, "Si-rich": {"r²SCAN": 2.3, "PBEsol": 1.69, "RPBE": 1.94, "optB86b-vdW": 1.97}}, "agreement": "r²SCAN, PBEsol, RPBE and optB86b-vdW put its value against pure Ta from 3.28 to 3.67 eV, a spread of 11% of r²SCAN's value.", "in r²SCAN": {"guest's nearest atoms' distances, Å": {"Si": [2.25, 2.42, 2.43, 2.44, 2.44, 2.79, 2.8], "Ta": [2.77, 2.78]}, "guest's Bader charge, e": 1.51, "guest's Bader volume, Å³": 2.8, "guest's moment, μB": 0.0, "relaxation volume, Å³": -2.3, "those distances in the perfect crystal, Å": {"Si": [2.6, 2.6, 2.6, 2.6, 2.72, 2.72, 2.72, 2.72, 2.83, 2.83], "Ta": [3.24, 3.24, 3.24, 3.24]}, "guest's distance from the site, Å": 0.77, "largest move of a host atom, Å": 0.19, "strain energy of the fixed cell, eV": 0.0, "atoms around the guest (x y z from it, Å)": "Si 0.00 2.25 0.00; Si -2.36 0.52 0.00; Si 2.37 0.53 0.00; Si 1.17 -0.15 2.13; Si -1.17 -0.15 -2.14; Ta -1.15 1.30 2.16; Ta 1.16 1.30 -2.16; Si -1.11 -1.44 2.12; Si 1.11 -1.44 -2.13; Si -2.32 -2.07 -0.03; Si 2.32 -2.06 0.02"}}, "on the Si site": {"solution energy, eV": {"against pure Si": {"r²SCAN": 0.43, "PBEsol": 0.65, "RPBE": 0.37, "optB86b-vdW": 0.44}, "Ta-rich": {"r²SCAN": -0.26, "PBEsol": -0.23, "RPBE": -0.29, "optB86b-vdW": -0.24}, "Si-rich": {"r²SCAN": 0.43, "PBEsol": 0.65, "RPBE": 0.37, "optB86b-vdW": 0.44}}, "agreement": "r²SCAN, PBEsol, RPBE and optB86b-vdW put its value against pure Si from 0.37 to 0.65 eV, a spread of 65% of r²SCAN's value.", "in r²SCAN": {"guest's nearest atoms' distances, Å": {"Si": [2.46, 2.46, 2.56, 2.71, 2.71, 3.15, 3.15], "Ta": [2.62, 2.62, 2.76, 2.76, 2.82]}, "guest's Bader charge, e": 1.13, "guest's Bader volume, Å³": 4.3, "guest's moment, μB": 0.0, "relaxation volume, Å³": -1.9, "those distances in the perfect crystal, Å": {"Si": [2.55, 2.55, 2.62, 2.83, 2.83, 3.15, 3.15], "Ta": [2.6, 2.6, 2.72, 2.72, 2.83]}, "guest's distance from the site, Å": 0.04, "largest move of a host atom, Å": 0.1, "strain energy of the fixed cell, eV": 0.0, "atoms around the guest (x y z from it, Å)": "Si -0.03 -1.27 -2.10; Si -1.11 0.61 2.11; Si -2.22 -1.28 0.00; Ta 0.02 1.40 -2.21; Ta 1.23 -0.68 2.21; Si 0.08 2.71 0.01; Si 2.39 -1.29 -0.01; Ta -2.37 1.41 0.00; Ta 0.03 -2.76 0.00; Ta 2.44 1.41 0.00; Si -2.28 -0.02 -2.17; Si -1.16 -1.97 2.17; Si 2.45 -0.01 -2.18; Si 1.21 2.13 2.18"}}, "added, as an interstitial": {"solution energy, eV": {"r²SCAN": 1.76, "PBEsol": 1.78, "RPBE": 1.72, "optB86b-vdW": 1.69}, "agreement": "r²SCAN, PBEsol, RPBE and optB86b-vdW put it from 1.69 to 1.78 eV, a spread of 5% of r²SCAN's value.", "in r²SCAN": {"form": "The guest lies off the sites, 1.71 Å from the nearest.", "guest's nearest atoms' distances, Å": {"Si": [2.04, 2.04, 2.04, 2.04], "Ta": [2.61, 2.61, 2.61, 2.61]}, "guest's Bader charge, e": 1.31, "guest's Bader volume, Å³": 2.3, "guest's moment, μB": 0.0, "relaxation volume, Å³": 9.2, "atoms around the guest (x y z from it, Å)": "Si -1.31 0.89 -1.28; Si 1.31 -0.89 -1.28; Si 1.30 0.89 1.29; Si -1.31 -0.89 1.29; Ta -1.17 -2.05 -1.10; Ta 1.17 2.05 -1.10; Ta 1.17 -2.06 1.10; Ta -1.17 2.06 1.10", "strain energy of the fixed cell, eV": 0.02}}}, "compared": {"Ta-rich": {"lowest of these sites": {"r²SCAN": "Si site", "PBEsol": "Si site", "RPBE": "Si site", "optB86b-vdW": "Si site"}, "each route's highest saddle over the guest on its lowest site, eV": {"as an interstitial": {"r²SCAN": 3.8, "PBEsol": 3.76, "RPBE": 3.65, "optB86b-vdW": 3.64}, "by Si vacancies": {"r²SCAN": 2.33, "PBEsol": 2.43, "RPBE": 2.09, "optB86b-vdW": 2.22}}, "lowest of these routes": {"r²SCAN": "by Si vacancies", "PBEsol": "by Si vacancies", "RPBE": "by Si vacancies", "optB86b-vdW": "by Si vacancies"}}, "Si-rich": {"lowest of these sites": {"r²SCAN": "Si site", "PBEsol": "Si site", "RPBE": "Si site", "optB86b-vdW": "Si site"}, "each route's highest saddle over the guest on its lowest site, eV": {"as an interstitial": {"r²SCAN": 3.11, "PBEsol": 2.89, "RPBE": 2.98, "optB86b-vdW": 2.96}, "by Si vacancies": {"r²SCAN": 3.02, "PBEsol": 3.3, "RPBE": 2.76, "optB86b-vdW": 2.9}}, "lowest of these routes": {"r²SCAN": "by Si vacancies", "PBEsol": "as an interstitial", "RPBE": "by Si vacancies", "optB86b-vdW": "by Si vacancies"}}}, "run_times": ["r²SCAN relaxation of the perfect supercell, in our DFT code (162 atoms): 145 s on 16 vCPUs (AMD EPYC).", "r²SCAN single points at the full cutoff, on the fine mesh with a search for lower electronic states, and on the coarse mesh, in our DFT code (162 atoms): 557 s on 32 vCPUs (AMD EPYC).", "single points in PBEsol, RPBE, optB86b-vdW, in our DFT code (162 atoms): 196 s on 8 vCPUs (AMD EPYC).", "relaxations of a reference crystal or molecule in each functional, in our DFT code, 8 runs (1 to 9 atoms): 5 to 43 s each on 8 vCPUs (AMD EPYC).", "a search for single sites' forms with the learned potential PET-OMat-S 1.0, which only proposes structures, 2 runs (162 atoms): 89 to 176 s each on 4 vCPUs (AMD EPYC).", "r²SCAN relaxations of one site, in our DFT code, 2 runs (162 atoms): 171 to 593 s each on 8 vCPUs (AMD EPYC 9755, Intel Xeon 6975P-C).", "r²SCAN single points at the full cutoff, on the fine mesh with a search for lower electronic states, and on the coarse mesh, in our DFT code, 5 runs (162 to 163 atoms): 32 to 42 s each on one H100.", "single points in PBEsol, RPBE, optB86b-vdW, in our DFT code, 3 runs (162 to 163 atoms): 11 to 23 s each on one H100.", "a search for forms and paths with the learned potential PET-OMat-S 1.0, which only proposes structures (163 atoms): 862 s on 8 vCPUs (AMD EPYC).", "a stretch of the search for the lowest path, which is many r²SCAN relaxations and elastic bands, in our DFT code (163 atoms): 159 s on one H100."]}